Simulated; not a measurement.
{"formula": "Cs3Ho2Br9", "space_group": "R-3c", "property": "Bader charges", "method": {"name": "r²SCAN+rVV10, with Bader's analysis of the density", "program": "our DFT code", "known_error": "In our tests on ten compounds of lanthanides with 4f in the core, our DFT code's charge on the lanthanide was 0.03 to 0.08 e higher than VASP's, and no other element's differed by more."}, "notes": ["A Bader charge is not an oxidation state: in a salt it's usually smaller, and in an alloy it also counts how the atoms share the space.", "Our own script averages the atoms' charges, and gives any maximum of the density on a bond between two like atoms of a non-metal or metalloid to those atoms.", "The remaining notes are on the crystal's structure and ground state.", "Ho is calculated as trivalent, with its 4f electrons held in the core, so their moment and levels are left out. Its PAW file is pslibrary's, regenerated with an added f projector that was set by agreement with VASP.", "The gap in r²SCAN+rVV10 is usually too narrow, but the 4f levels that are left out, above all Pr's and Tb's, can really lie inside a wide gap, and make the real one narrower still."], "structure": {"cell": {"a": 13.473, "c": 19.093}, "sites": [["Cs", "18e", 0.3381, 0, 0.25], ["Ho", "12c", 0, 0, 0.1496], ["Br", "18e", 0.8411, 0, 0.25], ["Br", "36f", 0.0061, 0.1794, 0.4154]], "relaxed_in": "r²SCAN+rVV10", "starting_structure": "a measured one from the Crystallography Open Database"}, "values": {"mean_charges_e": {"Cs": 0.87, "Ho": 2.0, "Br": -0.73}, "mean_basin_volumes_Å3": {"Cs": 38.9, "Ho": 15.5, "Br": 39.2}}, "ground_state": {"method": "r²SCAN+rVV10", "program": "our DFT code", "energy_above_hull_meV_per_atom": 0, "magnetic_order_without_4f_moments": "none"}, "run_times": {"this_property": ["Our DFT code, r²SCAN+rVV10 single point with Bader charges (28 atoms, 50 k-points): 20 s on 16 vCPUs (AMD EPYC)."]}}